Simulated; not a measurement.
{"formula": "CaMg10Ag2", "space_group": "Fmmm", "property": "plasma frequency and Fermi velocity", "method": {"name": "r²SCAN", "program": "The DFT code and BoltzTraP2 26.3.1", "known_error": "In our tests on 28 metals, its plasma frequencies missed the measured ones by 13% in the median and were mostly too high, most of all in the magnets Fe and FeSn, at 1.7 and 2.6 times the measured."}, "notes": ["BoltzTraP2 interpolated the bands from 2178 irreducible k-points. The sums over the Fermi surface are at 300 K, without spin–orbit coupling. The plasma frequency is Drude's, unscreened. All electrons are taken to have one mean free path λ, which isn't calculated. Correlations that make electrons heavier are left out."], "values": {"plasma_frequency_eV": 5.3, "rms_fermi_velocity_1e5_m_per_s": 7.0, "resistivity_times_mean_free_path_1e-16_ohm_m2": 13.4, "lowest_plasma_frequency_eV": 5.21, "highest_plasma_frequency_eV": 5.47, "resistivity_times_mean_free_path_along_best_axis_1e-16_ohm_m2": 13.2, "resistivity_times_mean_free_path_along_worst_axis_1e-16_ohm_m2": 13.6}, "structure": {"cell": {"a": 5.785, "b": 14.231, "c": 14.293}, "sites": [["Ca", "4a", 0, 0, 0], ["Mg", "8d", 0.25, 0, 0.25], ["Mg", "16m", 0, 0.1118, 0.3961], ["Mg", "16m", 0, 0.1802, 0.1674], ["Ag", "8e", 0.25, 0.25, 0]], "relaxed_in": "r²SCAN", "starting_structure": "a calculated one from the Alexandria database"}, "ground_state": {"method": "r²SCAN", "program": "dft", "energy_above_hull_meV_per_atom": 28, "magnetic_order": "none"}, "notes_on_the_results": {"notes": ["The plasma frequency is 5.47 eV along a, 5.22 along b and 5.21 along c, with a root mean square of 5.30. On their own k-mesh, these sums have 0.50 states per eV and atom at the Fermi level.", "The resistivity times λ is 13.2 × 10⁻¹⁶ Ω m² along a, 13.4 along b and 13.6 along c, with a harmonic mean of 13.4."]}, "run_times": {"this_property": ["r²SCAN single point with band energies, 10 runs (13 atoms, 160 k-points): from 8 s (bands at 57 k-points) to 37 s (bands at 1,089 k-points) on 16 vCPUs (AMD EPYC), summing to 3.6 min.", "BoltzTraP2, band interpolation and Boltzmann transport, 5 runs (13 atoms, 9 bands): from 6 s (57 irreducible k-points) to 28 s (2,178 irreducible k-points) on 4 vCPUs, summing to 62 s.", "Together these used 62 vCPU-minutes."]}}